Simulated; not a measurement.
{"formula": "NiTiO3", "space_group": "R-3", "property": "the electronic and static permittivities, Born charges and optical vibrations at Γ", "method": {"name": "the dielectric response, starting from the crystal as relaxed in r²SCAN+rVV10", "program": "our DFT code", "run_in": "r²SCAN+rVV10, with HSE06's ε∞", "as_run": ["Our DFT code calculated the vibrations at Γ and the Born charges in r²SCAN+rVV10, from the forces and the Berry phases with atoms moved, for the relaxed crystal, in its magnetic order. Perturbation theory here doesn't take that functional with spin, so the electronic permittivity is HSE06's, on the same structure. In our tests HSE06's electronic permittivity was 5% below the measured one in MnO, and 7 to 25% below PBEsol+U's in four oxides."], "by_quantity": ["birefringence: HSE06, on the structure from r²SCAN+rVV10, of the electrons alone, at long wavelengths; in size", "electronic permittivity: HSE06, on the structure from r²SCAN+rVV10", "refractive index: HSE06, on the structure from r²SCAN+rVV10, of the electrons alone, at long wavelengths"], "in_general": "Perturbation theory gives the electronic permittivity and, except in most magnets, the Born charges. Where it can't take the ground state's functional, another stands in. Harmonic vibrations give the ions' part. Against measurements, r²SCAN's electronic permittivity was typically 5% off (HSE06's 2%), at worst 31% high or 66% low, and the top frequency 3%. Across 120 crystals, r²SCAN's static permittivity was typically 4% off below 20, and 21% above. Our DFT code gives the electrons' response and force constants. A repeat uses VASP. Our own scripts take slopes where runs give only forces or Berry phases, impose symmetry and sum rules, find the modes, and apply Gonze and Lee's formulas."}, "notes": ["Our DFT code calculated the vibrations at Γ and the Born charges in r²SCAN+rVV10, from the forces and the Berry phases with atoms moved, for the relaxed crystal, in its magnetic order. Perturbation theory here doesn't take that functional with spin, so the electronic permittivity is HSE06's, on the same structure. In our tests HSE06's electronic permittivity was 5% below the measured one in MnO, and 7 to 25% below PBEsol+U's in four oxides."], "values": {"electronic_permittivity": "5.19 (in HSE06, on the structure from r²SCAN+rVV10)", "static_permittivity": 18.6, "refractive_index": "2.277 (in HSE06, on the structure from r²SCAN+rVV10)", "birefringence": "0.153 (in HSE06, on the structure from r²SCAN+rVV10)", "lowest_optical_vibration_at_Γ_in_cm⁻¹": "198 (in r²SCAN+rVV10)", "highest_vibration_at_Γ_without_the_longitudinal_shift_in_cm⁻¹": "700 (in r²SCAN+rVV10)", "highest_vibration_at_Γ_with_the_longitudinal_shift_in_cm⁻¹": 804}, "structure": {"cell": {"a": 5.014, "c": 13.667}, "sites": [["Ni", "6c", 0, 0, 0.1505], ["Ti", "6c", 0, 0, 0.3566], ["O", "18f", 0.0135, 0.6994, 0.2526]], "relaxed_in": "r²SCAN+rVV10", "starting_structure": "a measured one from the Crystallography Open Database"}, "notes_on_the_results": {"notes": ["Electronic permittivity ε∞, with the ions held: 5.41 in the plane of a and b and 4.73 along c, with a mean of 5.19. Well below the gap and above the vibrations, the mean gives a refractive index of 2.277, and the birefringence is 0.153, with the lower index for a field along c.", "Born charges in e, as means over directions: Ni +2.20, Ti +5.28 (principal values +4.06, +5.89 and +5.89), O −2.49 (principal values −3.76, −2.39 and −1.33).", "Static permittivity, with the ions free and the cell held: 21.1 in the plane of a and b and 13.5 along c, with a mean of 18.6. Of the 13.4 that the ions add to the mean, 6.12 comes from the vibration at 314 cm⁻¹ (kinetic energy 79% O and 15% Ni), 2.04 from that at 552 cm⁻¹ (87% O and 13% Ti) and 1.58 from that at 287 cm⁻¹ (53% Ni and 43% O). The lowest vibration that adds 0.1 or more is at 240 cm⁻¹ (47% Ti and 44% Ni), and adds 0.84. The polar vibrations' mean frequency, weighted by what each adds and taken over inverse squares, is 339 cm⁻¹.", "Optical vibrations at Γ, without the longitudinal shift, run from 198 to 700 cm⁻¹, and number 27. The lowest one's kinetic energy is 81% Ni and 17% Ti, and the highest one's 99% O. With the field that a long polar wave brings, the highest frequency in any direction is 804 cm⁻¹, and that vibration's kinetic energy is 69% O and 28% Ti.", "For comparison, the crystal was relaxed again and calculated wholly in PBEsol, with a U of 6.2 eV on Ni, without dispersion forces. Its volume there is 1.3% larger. That gives a mean electronic permittivity of 5.96 and a static one of 20.1, with the lowest vibration at 191 cm⁻¹."]}, "run_times": {"this_calculation": ["Our DFT code, r²SCAN+rVV10 finite-difference Γ-point phonons with their ground state (20 atoms, 81 k-points, spin-polarised): 35 min on 16 vCPUs (Intel Xeon).", "Our DFT code, r²SCAN+rVV10 single point with Berry-phase polarisation, 11 runs (20 atoms, 6×6×6 k-mesh, spin-polarised): 97 s to 3.9 min each on 16 vCPUs, summing to 30 min.", "Our DFT code, HSE06 single point (20 atoms, 25 k-points, spin-polarised): 96 s on 16 vCPUs (AMD EPYC).", "Our DFT code, HSE06 DFPT permittivity and Born charges with their ground state (20 atoms, 25 k-points, spin-polarised): 10 min on 16 vCPUs (AMD EPYC).", "Our DFT code, PBEsol+U single point (20 atoms, 49 k-points, spin-polarised): 21 s on 4 vCPUs (Intel Xeon).", "Our DFT code, PBEsol+U single point (20 atoms, 242 k-points, spin-polarised): 16 s on 16 vCPUs (Intel Xeon).", "Our DFT code, PBEsol+U relaxation (20 atoms, 49 k-points, spin-polarised, 6 steps): 20 s on 16 vCPUs (Intel Xeon).", "Our DFT code, PBEsol+U single point with band energies, 3 runs (20 atoms, 242 k-points, spin-polarised): from 22 s (bands at 30 k-points) to 24 s (bands at 48 k-points) on 16 vCPUs (Intel Xeon), summing to 69 s.", "Our DFT code, PBEsol+U DFPT Γ-point phonons, permittivity and Born charges with their ground state (20 atoms, 49 k-points, 128-point k-mesh for the field's response in a reduced basis, spin-polarised): 8.4 min on 16 vCPUs (AMD EPYC).", "Together these used 23 vCPU-hours."]}}